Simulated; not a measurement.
{"formula": "Li4Fe3Nb2V3O16", "space_group": "P1", "property": "orbital make-up of the electronic states", "method": {"name": "r²SCAN+U (U = 2.5 eV on Fe and 1 eV on V), with Löwdin's projections of the states", "program": "our DFT code", "known_error": "In our tests on eleven compounds of Cr to Ni, VASP's U, which acts on other orbitals than our DFT code's, gave the d states 1 to 9 points more of the valence edge, in one made the lowest empty state another band's, and moved the d states' centre up by up to 0.4 eV and the anion's p down by up to 0.6 in the five where those were compared, while another choice of orbitals often changes a share by 10 to 60% of itself."}, "notes": ["Our DFT code projects the states on free atoms' orbitals, made orthogonal by Löwdin's method, and our own script averages over energy, so counts and shares are approximate.", "A shell's centre is the mean energy of the middle 80% of its filled states, over all its element's atoms, and its marks are the means around their 10% and 90% points. Its count includes its share of the bonds, so a formally empty shell has one too.", "What a shell has below the lowest energy that is counted, as in the 2s bands of N, O and F, is left out, so its count can be short.", "Energies are from the valence-band top, and states are counted down to −12 eV. A shell may have gaps between its marks, so its centre is a mean and needn't be a level. Weight in a distant band can pull a mark far out, and the centre too.", "The U lowers the filled states of the shell that it acts on and raises the empty ones, so these figures depend on its size.", "The shares of the highest filled and the lowest empty state are means over any states that are degenerate with them. Those within 0.3 eV can differ, since a flatter band nearby can outweigh that state.", "The rest of the states lies in shells that aren't named, such as most elements' outer s, or in no orbital, as between the atoms. Most metals' empty p shells aren't projected on, so their neighbours' counts and shares take in part of that weight.", "The remaining notes are on the crystal's structure and ground state.", "In our tests on oxides, the gap in r²SCAN with a U missed measured ones by 0.5 eV on average, and was about as often too wide as too narrow.", "r²SCAN+U can choose the wrong magnetic order, or give one to a crystal that really has none."], "caution": "The crystal's structure or ground state is in some doubt; see the notes after the results.", "values": {"filled_shells": {"Fe 3d": {"electrons_per_atom": 5.7, "centre_eV": -6.9, "lower_mark_eV": -8.2, "upper_mark_eV": -3.0}, "Nb 4d": {"electrons_per_atom": 2.5, "centre_eV": -5.61, "lower_mark_eV": -6.9, "upper_mark_eV": -3.3}, "V 3d": {"electrons_per_atom": 3.1, "centre_eV": -2.54, "lower_mark_eV": -6.0, "upper_mark_eV": -0.2}, "O 2p": {"electrons_per_atom": 5.1, "centre_eV": -4.29, "lower_mark_eV": -6.4, "upper_mark_eV": -2.5}}, "shares_within_0.3_eV_of_the_valence_band_top_percent": {"V 3d": 72, "O 2p": 20, "Fe 3d": 5, "Nb 4d": 2, "the rest": 2}, "shares_within_0.3_eV_of_the_conduction_band_bottom_percent": {"Fe 3d": 64, "V 3d": 23, "O 2p": 7, "Nb 4d": 5, "the rest": 2}, "shares_of_the_highest_filled_state_percent": {"V 3d": 69, "O 2p": 21, "Fe 3d": 7, "Nb 4d": 1, "the rest": 2}, "shares_of_the_lowest_empty_state_percent": {"Fe 3d": 65, "V 3d": 27, "O 2p": 5, "Nb 4d": 2, "the rest": 1}, "other_spins_edge_below_the_valence_band_top_eV": 0.02, "other_spins_edge_above_the_conduction_band_bottom_eV": 0.21, "top_and_bottom_have_opposite_spins": true}, "structure": {"cell": {"a": 5.909, "b": 5.918, "c": 9.646, "alpha": 89.53, "beta": 89.67, "gamma": 59.98}, "sites": [["Li", "1a", 0, 0, 0], ["Li", "1a", -0.0014, 0.0006, 0.4994], ["Li", "1a", 0.3291, 0.3349, 0.5886], ["Li", "1a", 0.6631, 0.6669, 0.088], ["Fe", "1a", 0.6547, 0.165, 0.2711], ["Fe", "1a", 0.8174, 0.348, 0.7727], ["Fe", "1a", 0.8297, 0.8296, 0.7736], ["Nb", "1a", 0.3294, 0.3311, 0.9953], ["Nb", "1a", 0.6666, 0.6621, 0.4951], ["V", "1a", 0.1744, 0.6575, 0.2743], ["V", "1a", 0.1707, 0.1775, 0.2742], ["V", "1a", 0.3434, 0.8319, 0.7726], ["O", "1a", 0.0041, 0.0011, 0.1869], ["O", "1a", 0.0026, 1.0006, 0.6863], ["O", "1a", 0.0365, 0.4776, 0.1469], ["O", "1a", 0.1696, 0.6665, 0.8981], ["O", "1a", 0.1649, 0.1714, 0.8985], ["O", "1a", 0.3294, 0.335, 0.3844], ["O", "1a", 0.3355, 0.8395, 0.3969], ["O", "1a", 0.4822, 0.0369, 0.1429], ["O", "1a", 0.4734, 0.4866, 0.1479], ["O", "1a", 0.514, 0.5214, 0.6425], ["O", "1a", 0.5122, 0.964, 0.6482], ["O", "1a", 0.6597, 0.671, 0.8842], ["O", "1a", 0.6632, 0.1692, 0.8996], ["O", "1a", 0.8308, 0.338, 0.3992], ["O", "1a", 0.8356, 0.8305, 0.399], ["O", "1a", 0.9592, 0.5225, 0.6462]], "relaxed_in": "r²SCAN+U (U = 2.5 eV on Fe and 1 eV on V)", "starting_structure": "a calculated one from the Materials Project"}, "ground_state": {"method": "r²SCAN+U", "program": "our DFT code", "energy_above_hull_meV_per_atom": 30, "magnetic_order": "ferrimagnetic", "kind_of_order_is_decided_in_this_method": false}, "notes_on_the_results": {"notes": ["The remaining notes are on the crystal's structure and ground state.", "The magnetic order is undecided, since the lowest states are too close to rank with confidence.", "The electrons with a U may settle in several states, and this is the lowest that a search found in this cell."]}, "run_times": {"this_property": ["Our DFT code, r²SCAN+U single point with density of states (28 atoms, 108 k-points, 726-point k-mesh for the density of states, spin-polarised): 15 min on 16 vCPUs (Intel Xeon)."]}}